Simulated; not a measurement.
{"subject": "2H-MoTe₂ with Ti on 4.17% of the Mo sites (5.4×10²⁰ cm⁻³)", "series": ["Dopants on 4.17% of the Mo sites of 2H-MoTe₂ (5.4×10²⁰ cm⁻³)", "Ti on Mo in 2H-MoTe₂"], "host": {"name": "2H-MoTe₂", "space_group": "P6_3/mmc", "conventional_vectors_ang": {"a": [3.542, 0.0, 0.0], "b": [-1.771, 3.068, 0.0], "c": [0.0, 0.0, 14.181]}, "about": "Its lattice was relaxed beforehand in our DFT code, with r²SCAN+rVV10. It's the bulk layered crystal, and not a monolayer. Where the cell has several layers, only one holds a dopant.", "conduction_edge_at": "0.58 of the way from Γ to K", "valence_edge_at": "Γ"}, "cell": {"about": "One neutral dopant in a periodic cell with the undoped lattice, so the dopants form an ordered array, all of them substitutional, with no pairs, clusters or compensating defects. It doesn't show whether so much can be dissolved, or how much of it would be active in a real sample. In particular, one neutral dopant can't form a negative DX centre by taking another's electron.", "formula": "Mo23Te48Ti", "nearest_dopants_apart_ang": 12.3, "vectors_ang": [[0.0, 12.271, 0.0], [-10.627, 6.135, 0.0], [0.0, 0.0, 14.181]]}, "structure": {"method": "r²SCAN+rVV10 in VASP 6.6.1 (our patched build), on a k-mesh of 3×3×3, through Γ, with our own optimiser. PBEsol first relaxed 6 starts with no symmetry in a cell of 72 atoms: the dopant on its site, with its neighbours moved out or in, with a bond broken in either of two ways, and shaken. r²SCAN+rVV10 then relaxed the lowest few there, each with the symmetry that it nearly had, and the best once more with no symmetry and a bond stretched. A form with less symmetry is taken only if it's lower by about 0.03 eV. In r²SCAN+rVV10, a dopant whose valence differs from the replaced atom's began with a moment, and unless one is given lost it, or was lower without it. A hybrid's own relaxation, which wasn't run, might trap a carrier that this leaves free.", "site": "Mo site, beside 6 Te", "point_group": "mm2", "keeps_the_site's_symmetry": false, "dopant's_move_ang": 0.04, "bonds_ang": ["Te 2.737", "Te 2.737", "Te 2.737", "Te 2.737", "Te 2.765", "Te 2.765"], "moment_bohr_magnetons": 1.98, "the_replaced_atom's_bonds_ang": ["Te 2.722", "Te 2.722", "Te 2.722", "Te 2.722", "Te 2.722", "Te 2.722"], "atoms_near_the_dopant_ang": ["Ti 0.000 0.000 0.000", "Te -1.805 -1.007 1.794", "Te -1.805 -1.007 -1.794", "Te 1.805 -1.007 1.794", "Te 1.805 -1.007 -1.794", "Te 0.000 2.122 1.773", "Te 0.000 2.122 -1.772", "Mo -1.770 -3.077 0.000", "Mo 1.770 -3.077 0.000", "Mo 3.624 -0.019 0.000", "Mo -3.624 -0.019 0.000", "Mo -1.783 3.211 0.000", "Mo 1.783 3.211 0.000"], "other_forms": [{"energy_over_it_eV": 0.06, "site": "Mo site, beside 6 Te", "point_group": "-6m2", "keeps_the_site's_symmetry": true, "dopant's_move_ang": 0.0, "bonds_ang": ["Te 2.746", "Te 2.746", "Te 2.746", "Te 2.746", "Te 2.746", "Te 2.746"], "moment_bohr_magnetons": 1.95}], "notes": ["Another site or form lies close, and the other methods might prefer it."]}, "lattice_strain": {"no_result": "It's left out, as this cell's k-mesh is too coarse. "}, "bands": {"method": "Each method is a self-consistent run in VASP 6.6.1 (our patched build) on the structure above, with a Gaussian smearing of 0.08 eV and no spin–orbit coupling. Our own script unfolds its orbitals by projecting them on the host's Bloch states. A doped cell's band edge is where most of the weight of the host's edge state has gone, so the dopant's own states may lie in the gap beyond it. Where the dopant splits degenerate states, an edge or valley is the mean of those that fold onto one k-point of the cell. Changes are from the same cell with no dopant, and an edge's own shift is against the mean potential at the cores of the host's atoms beyond the dopant's neighbours. A share on an atom is that of the weight within all the atoms' spheres. Carriers count as free where over half of their orbital (or 35%, if that gives a whole number of them) lies on the host's few states nearest the edge, or nearly all on its nearest dozen, and the edge itself holds some. Two filled orbitals that share one such state evenly count as one. The plane waves reach 330 eV, with the PAW files Mo_sv, Te_GW and Ti_sv. Levels are from the doped cell's valence edge, and their ranges are over the k-points that were run. The dopant's own are the states with over a quarter of their weight on it, within the energies that were looked at. For these levels, an edge that isn't well defined is taken as the undoped cell's, aligned by the potential at the cores, or, in a cell with no free carriers or partly filled band, as its lowest empty level, if that is higher.", "known_error": "Which of a dopant's carriers are bound, and its own levels, weren't checked against measurements, and one dopant in a cell can't be a mixture of charge states. Mo on 6.25% of In₂O₃'s In sites has no free electrons here in HSE06, though measured Mo-doped films have 2 to 5×10²⁰ cm⁻³. In our tests on F in ZnO and Al in Si, a cutoff of 620 eV with finer grids moved the meta-GGAs' change of gap, Fermi level and mass by at most 1%. For Al in 54 atoms of Si, a finer k-mesh moved HSE06's by 3%, 1% and under 1%. The array's shape matters. For 147 dopants in two shapes of cell, scaled to one concentration, r²SCAN's change of gap differed by a median of 0.012 eV (28% of it), and for one in ten by over 0.04 eV, or more than its own size. ", "r²SCAN, a meta-GGA": {"k_mesh": "3×3×3, through Γ", "spin": "It was started with a moment, and the array's moments are all parallel. An edge's level is the two spins' mean.", "outcome": "The dopant mixes so strongly with the host's valence band that its holes are neither clearly free nor clearly bound, so they are given no number, Fermi level or mass.", "moment_bohr_magnetons": {"cell": 1.98, "in_the_dopant's_sphere": 0.18, "in_its_neighbours'": -0.04}, "undoped_gap_eV": 0.878, "conduction_edge": {"shift_eV": 0.032, "weight_kept_percent": 94, "on_the_dopant_percent": 1.4, "split_in_the_majority_spin_between": [{"shift_eV": -0.168, "weight_percent": 17}, {"shift_eV": 0.013, "weight_percent": 44}, {"shift_eV": 0.065, "weight_percent": 30}], "minority_spin_over_majority_eV": 0.06}, "valence_edge": {"note": "It isn't well defined, since the dopant spreads its weight over levels that lie well apart.", "split_in_the_minority_spin_between": [{"shift_eV": -0.301, "weight_percent": 18}, {"shift_eV": 0.025, "weight_percent": 21}, {"shift_eV": 0.24, "weight_percent": 53}]}, "gap_between_the_cell's_filled_and_empty_bands_at_the_k_points_run_eV": 0.15, "next_valleys": [{"band": "conduction", "at": "K", "from_the_edge_when_undoped_eV": 0.139, "change_eV": 0.014}, {"band": "valence", "at": "K", "from_the_edge_when_undoped_eV": 0.071, "change_eV": null}], "impurity_bands_in_the_gap": [{"spin": "minority", "mean_eV": 0.21, "range_eV": [0.17, 0.28], "filled_percent": 1, "on_the_dopant_percent": 11, "on_its_neighbours_percent": 8, "can_hold_electrons": 2}], "energies_looked_at_eV": [-1.0, 1.8]}, "TASK, a meta-GGA made for band gaps": {"k_mesh": "3×3×3, through Γ", "spin": "It was started with a moment, and the array's moments are all parallel. An edge's level is the two spins' mean.", "outcome": "It gives no free carriers.", "moment_bohr_magnetons": {"cell": 2.0, "in_the_dopant's_sphere": 0.22, "in_its_neighbours'": -0.18}, "undoped_gap_eV": 1.085, "gap_change_eV": -0.081, "conduction_edge": {"shift_eV": 0.029, "weight_kept_percent": 93, "on_the_dopant_percent": 1.3, "split_in_the_majority_spin_between": [{"shift_eV": -0.331, "weight_percent": 7}, {"shift_eV": -0.035, "weight_percent": 31}, {"shift_eV": 0.012, "weight_percent": 37}, {"shift_eV": 0.071, "weight_percent": 11}], "minority_spin_over_majority_eV": 0.077}, "valence_edge": {"shift_eV": 0.111, "weight_kept_percent": 67, "on_the_dopant_percent": 4.8, "split_in_the_minority_spin_between": [{"shift_eV": -0.27, "weight_percent": 24}, {"shift_eV": 0.06, "weight_percent": 30}, {"shift_eV": 0.356, "weight_percent": 37}], "minority_spin_over_majority_eV": 0.224}, "gap_between_the_cell's_filled_and_empty_bands_at_the_k_points_run_eV": 0.263, "next_valleys": [{"band": "conduction", "at": "K", "from_the_edge_when_undoped_eV": 0.027, "change_eV": 0.025}, {"band": "valence", "at": "K", "from_the_edge_when_undoped_eV": 0.038, "change_eV": -0.033}], "impurity_bands_in_the_gap": [{"spin": "minority", "mean_eV": 0.24, "range_eV": [0.21, 0.3], "filled_percent": 0, "on_the_dopant_percent": 12, "on_its_neighbours_percent": 7, "can_hold_electrons": 2}, {"spin": "majority", "mean_eV": 0.77, "range_eV": [0.59, 0.86], "filled_percent": 0, "on_the_dopant_percent": 1, "on_its_neighbours_percent": 6, "can_hold_electrons": 1}], "energies_looked_at_eV": [-1.1, 1.8], "notes": ["The cell's own gap is narrower than that between these edges, since other states lie between them."]}, "LAK, a meta-GGA made for gaps and bonding": {"k_mesh": "3×3×3, through Γ", "spin": "It was started with a moment, and the array's moments are all parallel. An edge's level is the two spins' mean.", "outcome": "It gives no free carriers.", "moment_bohr_magnetons": {"cell": 2.0, "in_the_dopant's_sphere": 0.16, "in_its_neighbours'": -0.1}, "undoped_gap_eV": 0.942, "gap_change_eV": -0.069, "conduction_edge": {"shift_eV": 0.03, "weight_kept_percent": 93, "on_the_dopant_percent": 1.5, "split_in_the_majority_spin_between": [{"shift_eV": -0.227, "weight_percent": 14}, {"shift_eV": 0.003, "weight_percent": 38}, {"shift_eV": 0.055, "weight_percent": 39}], "minority_spin_over_majority_eV": 0.069}, "valence_edge": {"shift_eV": 0.1, "weight_kept_percent": 70, "on_the_dopant_percent": 4.2, "split_in_the_minority_spin_between": [{"shift_eV": -0.292, "weight_percent": 19}, {"shift_eV": -0.147, "weight_percent": 8}, {"shift_eV": 0.041, "weight_percent": 27}, {"shift_eV": 0.323, "weight_percent": 43}], "minority_spin_over_majority_eV": 0.228}, "gap_between_the_cell's_filled_and_empty_bands_at_the_k_points_run_eV": 0.235, "next_valleys": [{"band": "conduction", "at": "K", "from_the_edge_when_undoped_eV": 0.172, "change_eV": 0.012}, {"band": "valence", "at": "K", "from_the_edge_when_undoped_eV": 0.025, "change_eV": -0.022}], "impurity_bands_in_the_gap": [{"spin": "minority", "mean_eV": 0.21, "range_eV": [0.18, 0.28], "filled_percent": 0, "on_the_dopant_percent": 12, "on_its_neighbours_percent": 8, "can_hold_electrons": 2}, {"spin": "majority", "mean_eV": 0.75, "range_eV": [0.57, 0.84], "filled_percent": 0, "on_the_dopant_percent": 1, "on_its_neighbours_percent": 5, "can_hold_electrons": 1}], "energies_looked_at_eV": [-1.1, 1.7], "notes": ["The cell's own gap is narrower than that between these edges, since other states lie between them."]}, "no_result": {"HSE06": "It wasn't run in this cell."}, "agreement": "The methods that give one agree on the number of free carriers. At the undoped lattice the gap narrows in TASK and LAK."}, "run_times": ["PBEsol relaxation of a doped cell in VASP, 6 runs (72 atoms): 968 to 3,208 s each on 16 vCPUs (AMD EPYC).", "r²SCAN+rVV10 relaxation of a doped cell in VASP, 4 runs (72 atoms): 915 to 5,939 s each on 32 vCPUs (AMD EPYC, Intel Xeon).", "r²SCAN bands of the doped cell in VASP (72 atoms): 1,902 s on 32 vCPUs (AMD EPYC).", "r²SCAN bands of the undoped cell in VASP (72 atoms): 879 s on 32 vCPUs (AMD EPYC).", "r²SCAN bands of the undoped cell with carriers in a uniform background in VASP (72 atoms): 822 s on 32 vCPUs (Intel Xeon).", "TASK bands of the doped cell in VASP (72 atoms): 1,713 s on 32 vCPUs (AMD EPYC).", "TASK bands of the undoped cell in VASP (72 atoms): 557 s on 32 vCPUs (Intel Xeon).", "TASK bands of the undoped cell with carriers in a uniform background in VASP (72 atoms): 1,565 s on 32 vCPUs (Intel Xeon).", "LAK bands of the doped cell in VASP (72 atoms): 2,346 s on 32 vCPUs (AMD EPYC).", "LAK bands of the undoped cell in VASP (72 atoms): 1,133 s on 32 vCPUs (Intel Xeon).", "LAK bands of the undoped cell with carriers in a uniform background in VASP (72 atoms): 871 s on 32 vCPUs (Intel Xeon).", "r²SCAN+rVV10 stress of the doped cell in VASP (72 atoms): 2,723 s on 32 vCPUs (AMD EPYC).", "r²SCAN+rVV10 stress of the undoped cell in VASP (72 atoms): 2,081 s on 32 vCPUs (Intel Xeon)."]}